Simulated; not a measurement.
{"formula": "Co3Ni2Pt2", "space_group": "C2/m", "property": "magnetic ground state among collinear orders", "method": {"name": "r²SCAN", "program": "dft", "known_error": "On metals of V to Ni other than oxides and halides in our tests, it told rightly whether a magnet has a net moment or is an antiferromagnet in 82 of 96, made strong magnets' net moments 14% too large on average, and gave moments to 13 of 22 that have no magnetic order. Its competing phases and elements may have used any of our builds. Put on one zero, their energies agreed within 0.13 meV per atom in nine of ten, but about one magnetic run in fifty ended in another state."}, "notes": ["The moments are spins alone, and a site's is that within a sphere whose radius is about 0.4 of its atom's shortest bond.", "A label such as Co1 counts that element's sites, in the structure's order.", "The values with spin–orbit coupling rest on a further run, with no atom moved and the spins started along c. All the others leave it out.", "Moments that are too large can reverse the polarisation's sign, as they do in iron.", "r²SCAN puts the magnetic metals Cr, Fe and Co too low in energy beside many of their compounds, so one that has been made can seem unstable, most of all where that element is among its competing phases.", "In our tests r²SCAN made most magnetic metals' net moments too large, a few by over half. A weak moment can be several times too large, and even a large one may not be real."], "caution": "Some of these results are doubtful; see the notes after them.", "structure": {"cell": {"a": 8.149, "b": 3.624, "c": 5.823, "beta": 97.54}, "sites": [["Co", "2a", 0, 0, 0], ["Co", "4i", 0.2846, 0, 0.8641], ["Ni", "4i", 0.1477, 0, 0.4254], ["Pt", "4i", 0.4287, 0, 0.2802]], "relaxed_in": "r²SCAN", "starting_structure": "a calculated one from the Alexandria database"}, "values": {"magnetic_order": "ferromagnetic", "kind_of_order_is_decided_in_this_method": true, "net_moment_μB_per_formula_unit": 8.05, "magnetisation_T": 1.1, "site_moments_μB": {"Co1": 2.02, "Co2": 2.1, "Ni": 0.82, "Pt": 0.37}, "spin_polarisation_at_fermi_level_percent": -68, "with_spin_orbit": {"sizes_of_spin_moments_μB": {"Co": 2.06, "Ni": 0.8, "Pt": 0.37}, "net_spin_moment_μB_per_formula_unit": 7.97}, "without_it_on_the_same_k_points": {"sizes_of_spin_moments_μB": {"Co": 2.07, "Ni": 0.82, "Pt": 0.37}, "net_spin_moment_μB_per_formula_unit": 8.03}, "list_of_orders": [{"order": "parallel spins", "energy_meV_per_magnetic_atom": 0}, {"order": "spins opposed in none of the Co2–Co2 pairs at 2.52 Å, all of the Ni–Ni pairs at 2.53 Å, none of the Co1–Co2 pairs at 2.55 Å and none of the Co2–Co2 pairs at 3.65 Å (0.4 μB on Ni)", "energy_meV_per_magnetic_atom": 61}, {"order": "spins opposed in none of the Co2–Co2 pairs at 2.52 Å, none of the Ni–Ni pairs at 2.53 Å, all of the Co1–Co2 pairs at 2.55 Å and none of the Co2–Co2 pairs at 3.65 Å", "energy_meV_per_magnetic_atom": 143}, {"order": "spins opposed in all of the Co2–Co2 pairs at 2.52 Å, none of the Ni–Ni pairs at 2.53 Å, half of the Co1–Co2 pairs at 2.55 Å and all of the Co2–Co2 pairs at 3.65 Å", "energy_meV_per_magnetic_atom": 144}]}, "ground_state": {"method": "r²SCAN", "program": "dft", "energy_above_hull_meV_per_atom": 36}, "notes_on_the_results": {"notes": ["By their coarse meshes of k-points, the list's energies can be several meV off.", "The polarisation is averaged over about 0.1 eV, and is negative since it favours the minority spin.", "This is the lowest state found from 27 collinear starts. The list's distances and energies, per Co or Ni atom, are from rougher runs with fewer k-points, on the structure relaxed from parallel spins. With the two compared states relaxed and with the full k-points, the best other state lies 58 meV per Co or Ni atom higher. The list leaves out further states, from +160 up."]}}